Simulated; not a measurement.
{"formula": "TiNi2Ir", "space_group": "P4/mmm", "property": "orbital make-up of the electronic states", "method": {"name": "r²SCAN, with Löwdin's projections of the states", "program": "our DFT code", "known_error": "In our tests on 61 crystals, our DFT code and VASP agreed within 0.05 eV on a centre and 1 point on a share nine times in ten, but another choice of orbitals often changes a share by 10 to 60% of itself, and typically moves a centre by 0.1 eV, or by 0.3 for an early metal's d and 0.7 for a metal's p."}, "notes": ["Our DFT code projects the states on free atoms' orbitals, made orthogonal by Löwdin's method, and our own script averages over energy, so counts and shares are approximate.", "A shell's centre is the mean energy of the middle 80% of its filled states, over all its element's atoms, and its marks are the means around their 10% and 90% points. Its count includes its share of the bonds, so a formally empty shell has one too.", "Energies are from the Fermi level, and states are counted down to −12 eV, or −17 for Ti 3d. A shell may have gaps between its marks, so its centre is a mean and needn't be a level. Weight in a distant band can pull a mark far out, and the centre too.", "Densities of states are of both spins, and are converged to about 5%, except beside narrow peaks and in dips. Those at the Fermi level are averaged over about 0.1 eV, so beside a steep edge they take in its tail.", "The rest of the states lies in shells that aren't named, such as most elements' outer s, or in no orbital, as between the atoms. Most metals' empty p shells aren't projected on, so their neighbours' counts and shares take in part of that weight.", "These states are calculated without spin–orbit coupling, which would split Ir 5d."], "caution": "The crystal's structure or ground state is in some doubt; see the notes after the results.", "structure": {"cell": {"a": 3.64, "c": 3.766}, "sites": [["Ti", "1a", 0, 0, 0], ["Ni", "2e", 0, 0.5, 0.5], ["Ir", "1c", 0.5, 0.5, 0]], "relaxed_in": "r²SCAN", "starting_structure": "a calculated one from the Alexandria database"}, "values": {"filled_shells": {"Ti 3d": {"electrons_per_atom": 2.9, "centre_eV": -2.9, "lower_mark_eV": -5.3, "upper_mark_eV": -0.8}, "Ni 3d": {"electrons_per_atom": 8.8, "centre_eV": -2.17, "lower_mark_eV": -4.1, "upper_mark_eV": -0.9}, "Ir 5d": {"electrons_per_atom": 8.1, "centre_eV": -3.42, "lower_mark_eV": -5.3, "upper_mark_eV": -1.0}}, "states_at_the_fermi_level_per_eV_per_atom": 0.52, "mean_states_per_eV_per_atom_in_ranges_from_the_fermi_level": {"−1.5 to 0 eV": 1.26, "−0.3 to 0 eV": 0.47, "0 to 0.3 eV": 0.58, "0 to 1.5 eV": 0.7}, "shares_at_the_fermi_level_percent": {"Ni 3d": 64, "Ir 5d": 20, "Ti 3d": 9, "the rest": 7}, "states_at_the_fermi_level_per_eV_per_atom_of_its_element": {"Ti 3d": 0.18, "Ni 3d": 0.66, "Ir 5d": 0.42}}, "ground_state": {"method": "r²SCAN", "program": "our DFT code", "energy_above_hull_meV_per_atom": 0, "magnetic_order": "ferromagnetic"}, "notes_on_the_results": {"notes": ["Within 1.5 eV of the Fermi level the density of states, per eV and atom and averaged over about 0.1 eV, is highest (2.08) at −1.25 eV. Within 1.5 eV of the Fermi level it is lowest (0.16) at +0.55 eV.", "The remaining notes are on the crystal's structure and ground state.", "DFT often gives a metal weak moments that the real one lacks, so this one's may not be real."]}, "run_times": {"this_property": ["Our DFT code, r²SCAN single point with density of states (4 atoms, 10×10×10 k-mesh, 5,508-point k-mesh for the density of states, spin-polarised): 51 s on 4 vCPUs (AMD EPYC)."]}}